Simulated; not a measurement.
{"formula": "ScPO4", "space_group": "I4_1/amd", "property": "infrared spectrum", "method": {"name": "r²SCAN, from the harmonic vibrations at Γ and the Born charges", "program": "dft", "known_error": "In our tests of r²SCAN on 200 measured infrared and Raman lines of 41 crystals, half of the frequencies were within 1.6% and nine in ten within 7%, soft ones worst, but no intensity was compared with a measurement."}, "notes": ["By symmetry, the optical modes are 2A1g + 4B1g + B2g + 5Eg, seen in Raman spectra alone; 3A2u + 4Eu, seen in infrared spectra alone; and A1u + A2g + B1u + 2B2u, seen in neither.", "The lines are at their harmonic, transverse frequencies. Stability away from Γ wasn't calculated. Only some are described one by one, mostly the strongest. Intensities are areas, averaged over directions and for a mole of the formula as it's written. A relative one has the largest as 100, and is null where symmetry forbids the line. Brackets give the direction of the field that is absorbed. Only the main shares of the kinetic energy are given.", "The remaining notes are on the crystal's structure and ground state.", "The gap in r²SCAN is typically 20 to 30% too narrow, by our tests."], "values": {"infrared_active_lines": 7, "strongest_line_cm-1": 987, "its_intensity_km_per_mol": 2286, "total_intensity_km_per_mol": 5813, "highest_polar_longitudinal_frequency_cm-1": 1203, "lines": [{"frequency_cm-1": 125, "symmetry": "B1u", "relative_intensity": null, "raman_active": false, "kinetic_energy": "O 100%", "motion": "turns PO₄ groups"}, {"frequency_cm-1": 273, "symmetry": "Eu (⊥ c)", "relative_intensity": 43, "raman_active": false, "kinetic_energy": "Sc 65%, O 28%", "motion": "stretches Sc–O"}, {"frequency_cm-1": 325, "symmetry": "A2u (∥ c)", "relative_intensity": 45, "raman_active": false, "kinetic_energy": "Sc 60%, O 40%", "motion": "stretches Sc–O"}, {"frequency_cm-1": 353, "symmetry": "Eu (⊥ c)", "relative_intensity": 4, "raman_active": false, "kinetic_energy": "O 97%", "motion": "turns PO₄ groups"}, {"frequency_cm-1": 500, "symmetry": "Eu (⊥ c)", "relative_intensity": 5, "raman_active": false, "kinetic_energy": "O 70%, P 30%", "motion": "bends PO₄ groups"}, {"frequency_cm-1": 642, "symmetry": "A2u (∥ c)", "relative_intensity": 5, "raman_active": false, "kinetic_energy": "O 59%, P 34%", "motion": "bends PO₄ groups"}, {"frequency_cm-1": 987, "symmetry": "Eu (⊥ c)", "relative_intensity": 100, "raman_active": false, "kinetic_energy": "O 59%, P 41%", "motion": "stretches P–O antisymmetrically"}, {"frequency_cm-1": 1072, "symmetry": "A2u (∥ c)", "relative_intensity": 51, "raman_active": false, "kinetic_energy": "O 56%, P 44%", "motion": "stretches P–O antisymmetrically"}, {"frequency_cm-1": 1081, "symmetry": "B1g", "relative_intensity": null, "raman_active": true, "kinetic_energy": "O 62%, P 37%", "motion": "stretches P–O antisymmetrically"}], "all_absorbing_lines_cm-1": [273, 325, 353, 500, 642, 987, 1072], "their_relative_intensities": [43, 45, 4, 5, 5, 100, 51]}, "structure": {"origin_choice": 2, "cell": {"a": 6.591, "c": 5.793}, "sites": [["Sc", "4a", 0, 0.75, 0.125], ["P", "4b", 0, 0.25, 0.375], ["O", "16h", 0, 0.0698, 0.2066]], "relaxed_in": "r²SCAN", "starting_structure": "a measured one from the Crystallography Open Database"}, "ground_state": {"method": "r²SCAN", "program": "dft", "energy_above_hull_meV_per_atom": 0, "magnetic_order": "none"}, "notes_on_the_results": {"notes": ["The Born charges, as means over directions and each element's atoms, are 4.00 for Sc, 3.90 for P and −1.97 for O."]}, "run_times": {"this_property": ["r²SCAN DFPT Γ-point phonons, permittivity and Born charges with their ground state (12 atoms, 72 k-points): 73 s on 16 vCPUs (Intel Xeon)."]}}